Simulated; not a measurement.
{"material": "Hf0.5Zr0.5O2 with Sr on 3.12% of the cation sites and compensating vacancies on 1.56% of the O sites, as a (001) film at +1% biaxial strain", "series": ["Hf0.5Zr0.5O2 with 1 Sr on cation sites and 1 anion vacancy, in a cell of 32 formula units, as a (001) film: the strain changes", "Fluorite oxides with 1 Sr on cation sites and 1 anion vacancy, in a cell of 32 formula units, as a (001) film at +1% strain: the host changes", "Hf0.5Zr0.5O2 with 1 X on cation sites and 1 anion vacancy, in a cell of 32 formula units, as a (001) film at +1% strain: the element X changes"], "method": "Plane-wave PAW DFT in our DFT code, with static nuclei, in a neutral periodic cell of 32 formula units, Zr16Hf15SrO63. Structures were searched with the learned potential PET-MAD, which also proposed the steps, and relaxed on r²SCAN+rVV10's forces at the k-point (¼, ¼, ¼). Values in r²SCAN, PBEsol and LDA are each relaxed again in that functional, on its own lattice, and HSE06's are single points on the r²SCAN+rVV10 structures. Energies, gaps and charges are taken on four k-points that include Γ, after a search for lower electronic states, which also tries spin in the main method, and in the others if the gap is narrow. A gap is between the last filled and the first empty level there, a defect's included. The smooth cutoff is centred at 570 eV, or 510 eV in HSE06. The film is a bulk cell with no surfaces, whose plane is held at this strain from the same composition's stress-free polar phase (positive is tensile). It can stretch and shear out of that plane. The polar phase's long axis is a, its polar and spacer layers alternate along b, and its polar axis is c. Space groups are those of the pure oxides. Each phase was tested for a plateau by relaxing its atoms further, towards 0.001 eV/Å, and then its cell if they moved, and any fall of over 0.5 meV per formula unit was kept. The cations are in one fixed quasi-random arrangement. Coordinations are Hoppe's effective ones, with their weighted bond lengths. PET-MAD tried each compensating vacancy or guest anion on each site in turn, separately in each stress-free phase. The search for the tetragonal phase leans against forms in which Hf and Zr lose their eighth bond, and of two searches for a sevenfold phase, one that keeps it whole is preferred to one that half collapses. Each rival phase is clamped to the same plane, in the lowest of the orientations that fit it best. The polar phase has the film's named orientation, and is listed again in its own lowest one, which is the fair match for its rivals. Lattices are in the first one's axes. The orientations that are tried follow the pure phase's shape and symmetry, so with dopants or vacancies an untried one can lie lower. The other methods keep the main one's orientations, which needn't be their lowest, as the functionals differ in how far they favour a denser one. A phase that wasn't found may last in an orientation that fits less well. Two cells' levels are lined up by the mean electrostatic potential at their O atoms. There is no vibrational, surface or interface energy.", "known_errors": ["The checks against measurements give mean differences, for r²SCAN+rVV10 unless another method is named. Our marks were set beforehand. A value's is in brackets, and changes between compositions or stresses have to be within 50% of their size, with 80% going the right way.", "The polar phase's lattice constants, against measured ones of HfO2 with Ce, Y or Zr and of ZrO2: 0.6% off on 16 values (mark 1%). This met our marks.", "The HSE06 gap, against a film of Hf0.5Zr0.5O2: 6% too high on 1 value (mark 10%). This met our marks.", "The tetragonal phase's energy over the monoclinic's at 0 K, against the heats of that change in hot HfO2 and ZrO2: 28% too high on 2 values (mark 30%); the change is 98% off. This missed our marks.", "Whether the dopants with which one lab found a high remanent polarisation (Y, La, Sr, Ba, Nd, Sm and Er) favour polar over monoclinic HfO2, at 6.25%, more than those with a low one (Al, Ga, In, Mg, Co and Ni): 42 of 42 pairs go the right way. This met our marks. The order within either group wasn't tested.", "Which way HfO2's phases move with more Y, Sr, Ba, Mg or Ce, against experiment: 5 of 6 go the right way. This met our marks. The wrong one is Mg's.", "Other dopants weren't checked, nor the effects of vacancies or strain.", "VASP's r²SCAN+rVV10 differs by 6% on 23 energies (of 36 meV per formula unit on average).", "In undoped crystals, on 33 energies (of 47 meV per formula unit on average), the differences from the RPA are 6% for r²SCAN+rVV10, 33% for r²SCAN, 13% for PBEsol, 35% for LDA and 50% for HSE06.", "A doped cell's stress-free phases are searched twice, the second time harder. So a lower form may remain.", "Another quasi-random arrangement of the dopants changed 84 energies between phases by 24% on average, and 28 meV per formula unit at most."], "doubts": ["Some of these results are doubtful; see the notes after them."], "energy_over_the_polar_phase_meV_per_formula_unit": {"monoclinic (P2₁/c)": {"r²SCAN+rVV10": -24.8, "r²SCAN": -37.3, "PBEsol": -41.2, "LDA": -31.1, "HSE06": -46.2, "methods_agree_on_the_sign": "yes"}, "antipolar orthorhombic (Pbca)": {"r²SCAN+rVV10": -21.1, "r²SCAN": -17.2, "PBEsol": -17.8, "LDA": -19.8, "HSE06": -13.6, "methods_agree_on_the_sign": "yes"}, "tetragonal (P4₂/nmc)": {"r²SCAN+rVV10": 34.1, "LDA": 31.7, "HSE06": 25.5, "methods_agree_on_the_sign": "yes among these, but there is no value in r²SCAN and PBEsol"}, "best-oriented polar": {"r²SCAN+rVV10": -5.7, "r²SCAN": -5.4, "PBEsol": -5.2, "LDA": -5.3, "HSE06": -4.5, "methods_agree_on_the_sign": "yes"}}, "lowest_of_these": {"r²SCAN+rVV10": "monoclinic", "r²SCAN": "monoclinic", "PBEsol": "monoclinic", "LDA": "monoclinic", "HSE06": "monoclinic"}, "changes": {"from": "Hf0.5Zr0.5O2 with Sr on 3.12% of the cation sites and compensating vacancies on 1.56% of the O sites, as a (001) film at 0% biaxial strain", "the monoclinic (P2₁/c) phase's energy over that of the polar phase in the film's named orientation, in meV per formula unit": {"r²SCAN+rVV10": -4.4, "r²SCAN": -3.2, "PBEsol": -4.9, "LDA": -6.2, "HSE06": -4.0, "methods_agree_on_the_sign": "yes"}, "the antipolar orthorhombic (Pbca) phase's energy over that of the polar phase in the film's named orientation, in meV per formula unit": {"r²SCAN+rVV10": -6.1, "r²SCAN": -4.8, "PBEsol": -5.7, "LDA": -6.4, "HSE06": -2.6, "methods_agree_on_the_sign": "yes"}, "the tetragonal (P4₂/nmc) phase's energy over that of the polar phase in the film's named orientation, in meV per formula unit": {"r²SCAN+rVV10": -6.1, "LDA": -1.5, "HSE06": -10.1, "methods_agree_on_the_sign": "too close to tell among these, but there is no value in r²SCAN and PBEsol", "note": "In the other case the tetragonal cell has lost many of its eighth bonds."}, "the best-oriented polar phase's energy over that of the polar phase in the film's named orientation, in meV per formula unit": {"r²SCAN+rVV10": -5.7, "r²SCAN": -5.4, "PBEsol": -5.2, "LDA": -5.3, "HSE06": -4.5, "methods_agree_on_the_sign": "yes"}, "the polar phase's gap, in eV": {"r²SCAN+rVV10": -0.06, "r²SCAN": -0.04, "PBEsol": -0.04, "LDA": -0.04, "HSE06": -0.05, "methods_agree_on_the_sign": "yes"}, "the polar phase's last filled and first empty levels, in eV": {"HSE06": [-0.01, -0.06]}}, "phases": {"polar orthorhombic (Pca2₁)": {"search": "PET-MAD relaxed 17 starts, of which 17 kept this phase, and r²SCAN+rVV10 refined 1.", "r²SCAN+rVV10": {"a_b_c_A": [5.314, 5.097, 5.056], "volume_per_cation_site_A3": 34.24, "by_element": {"Sr": {"coordination": 6.3, "bond_A": 2.45, "bader_charge_e": 1.59}, "Hf": {"coordination": 6.6, "bond_A": 2.135, "bader_charge_e": 2.73}, "Zr": {"coordination": 6.6, "bond_A": 2.149, "bader_charge_e": 2.69}, "O": {"coordination": 3.3, "bond_A": 2.144, "bader_charge_e": -1.36}}, "mean_anion_shifts_from_fluorite_A": {"tetragonal_along_a": 0.357, "polar_along_c": 0.271, "antipolar_along_c": 0.269}, "mean_stress_in_the_plane_GPa": 4.3, "rms_shift_from_the_pure_phase_A": 0.1}, "r²SCAN": {"a_b_c_A": [5.331, 5.108, 5.073]}, "PBEsol": {"a_b_c_A": [5.305, 5.09, 5.049]}, "LDA": {"a_b_c_A": [5.259, 5.053, 5.004]}, "gap_eV": {"r²SCAN+rVV10": 3.99, "r²SCAN": 4.05, "PBEsol": 3.55, "LDA": 3.52, "HSE06": 5.11}, "lowest_sites_found": [{"what": "anion vacancy", "bonded_sites": ["Hf", "Sr", "Zr"], "nearest_dopant_A": 2.0}]}, "monoclinic (P2₁/c)": {"search": "PET-MAD relaxed 22 starts, of which 22 kept this phase, and r²SCAN+rVV10 refined 4.", "r²SCAN+rVV10": {"a_b_c_A": [5.314, 5.097, 5.239], "angles_deg": [98.9, 90.0, 90.0], "volume_per_cation_site_A3": 35.05, "by_element": {"Sr": {"coordination": 5.7, "bond_A": 2.405, "bader_charge_e": 1.59}, "Hf": {"coordination": 6.7, "bond_A": 2.131, "bader_charge_e": 2.72}, "Zr": {"coordination": 6.6, "bond_A": 2.146, "bader_charge_e": 2.68}, "O": {"coordination": 3.4, "bond_A": 2.141, "bader_charge_e": -1.35}}, "mean_stress_in_the_plane_GPa": 3.1}, "r²SCAN": {"a_b_c_A": [5.331, 5.108, 5.271], "angles_deg": [99.0, 90.0, 90.0]}, "PBEsol": {"a_b_c_A": [5.305, 5.09, 5.252], "angles_deg": [99.2, 90.1, 90.0]}, "LDA": {"a_b_c_A": [5.259, 5.053, 5.197], "angles_deg": [99.2, 90.1, 90.0]}, "gap_eV": {"r²SCAN+rVV10": 4.27, "r²SCAN": 4.3, "PBEsol": 3.75, "LDA": 3.72, "HSE06": 5.36}, "last_filled_and_first_empty_levels'_shifts_from_the_polar_phase_eV": {"HSE06": [-0.03, 0.22]}, "lowest_sites_found": [{"what": "anion vacancy", "bonded_sites": ["Hf", "Sr", "Zr"], "nearest_dopant_A": 2.1}]}, "antipolar orthorhombic (Pbca)": {"search": "PET-MAD relaxed 18 starts, of which 18 kept this phase, and r²SCAN+rVV10 refined 2.", "r²SCAN+rVV10": {"a_b_c_A": [5.314, 5.097, 4.992], "angles_deg": [89.8, 89.8, 90.0], "volume_per_cation_site_A3": 33.8, "by_element": {"Sr": {"coordination": 6.3, "bond_A": 2.467, "bader_charge_e": 1.6}, "Hf": {"coordination": 6.7, "bond_A": 2.132, "bader_charge_e": 2.73}, "Zr": {"coordination": 6.7, "bond_A": 2.15, "bader_charge_e": 2.69}, "O": {"coordination": 3.4, "bond_A": 2.141, "bader_charge_e": -1.36}}, "mean_stress_in_the_plane_GPa": 2.4}, "r²SCAN": {"a_b_c_A": [5.331, 5.108, 5.007], "angles_deg": [89.8, 89.8, 90.0]}, "PBEsol": {"a_b_c_A": [5.305, 5.09, 4.987], "angles_deg": [89.8, 89.8, 90.0]}, "LDA": {"a_b_c_A": [5.259, 5.053, 4.945], "angles_deg": [89.8, 89.8, 90.0]}, "gap_eV": {"r²SCAN+rVV10": 4.46, "r²SCAN": 4.45, "PBEsol": 3.91, "LDA": 3.92, "HSE06": 5.59}, "last_filled_and_first_empty_levels'_shifts_from_the_polar_phase_eV": {"HSE06": [-0.11, 0.36]}, "lowest_sites_found": [{"what": "anion vacancy", "bonded_sites": ["Hf", "Hf", "Sr"], "nearest_dopant_A": 2.0}]}, "tetragonal (P4₂/nmc)": {"search": "PET-MAD relaxed 1 start, of which 0 kept this phase, and r²SCAN+rVV10 refined 1.", "r²SCAN+rVV10": {"a_b_c_A": [5.314, 5.097, 5.089], "angles_deg": [90.5, 86.7, 90.0], "volume_per_cation_site_A3": 34.4, "by_element": {"Sr": {"coordination": 6.8, "bond_A": 2.469, "bader_charge_e": 1.6}, "Hf": {"coordination": 6.2, "bond_A": 2.116, "bader_charge_e": 2.72}, "Zr": {"coordination": 6.4, "bond_A": 2.14, "bader_charge_e": 2.69}, "O": {"coordination": 3.2, "bond_A": 2.133, "bader_charge_e": -1.36}}, "mean_stress_in_the_plane_GPa": 2.1, "rms_shift_from_the_pure_phase_A": 0.3, "share_of_Hf_and_Zr_with_eight_bonds_of_those_that_vacancies_allow": 0.26}, "LDA": {"a_b_c_A": [5.259, 5.053, 5.03], "angles_deg": [90.7, 87.1, 90.0]}, "gap_eV": {"r²SCAN+rVV10": 4.36, "LDA": 3.91, "HSE06": 5.49}, "last_filled_and_first_empty_levels'_shifts_from_the_polar_phase_eV": {"HSE06": [0.01, 0.39]}, "lowest_sites_found": [{"what": "anion vacancy", "bonded_sites": ["Hf", "Hf", "Sr", "Zr"], "nearest_dopant_A": 2.1}]}, "best-oriented polar": {"search": "PET-MAD relaxed 18 starts, of which 18 kept this phase, and r²SCAN+rVV10 refined 2.", "r²SCAN+rVV10": {"a_b_c_A": [5.314, 5.097, 5.024], "volume_per_cation_site_A3": 34.02, "by_element": {"Sr": {"coordination": 6.3, "bond_A": 2.446, "bader_charge_e": 1.59}, "Hf": {"coordination": 6.6, "bond_A": 2.131, "bader_charge_e": 2.73}, "Zr": {"coordination": 6.6, "bond_A": 2.146, "bader_charge_e": 2.69}, "O": {"coordination": 3.3, "bond_A": 2.14, "bader_charge_e": -1.36}}, "mean_stress_in_the_plane_GPa": 2.2}, "r²SCAN": {"a_b_c_A": [5.331, 5.108, 5.038]}, "PBEsol": {"a_b_c_A": [5.305, 5.09, 5.018]}, "LDA": {"a_b_c_A": [5.259, 5.053, 4.977]}, "gap_eV": {"r²SCAN+rVV10": 4.06, "r²SCAN": 4.1, "PBEsol": 3.6, "LDA": 3.58, "HSE06": 5.17}, "last_filled_and_first_empty_levels'_shifts_from_the_polar_phase_eV": {"HSE06": [-0.01, 0.05]}}, "non-polar orthorhombic (Pbcn)": {"not_found": "It wasn't found without stress, so it wasn't tried as a film."}}, "r²SCAN+rVV10_structure_of_the_polar_phase": {"cell_A": [[10.629, 0.0, 0.0], [0.0, 10.193, 0.0], [-0.015, 0.01, 10.112]], "fractional_positions": {"Sr": "0.0006 0.9905 0.9973", "Hf": "0.0179 0.0102 0.4998; 0.9854 0.2432 0.7509; 0.0187 0.5035 0.4971; 0.9856 0.7400 0.2567; 0.2666 0.2412 0.4996; 0.2710 0.7447 0.5010; 0.4823 0.2435 0.2498; 0.4846 0.2426 0.7499; 0.5117 0.5053 0.0015; 0.5169 0.5077 0.5023; 0.4839 0.7422 0.2520; 0.7364 0.0131 0.7462; 0.7641 0.2454 0.0005; 0.7688 0.2422 0.4995; 0.7481 0.7377 0.0118", "Zr": "0.9866 0.2411 0.2469; 0.0154 0.5138 0.0025; 0.9910 0.7335 0.7304; 0.2330 0.0090 0.2512; 0.2353 0.0108 0.7500; 0.2611 0.2399 0.9980; 0.2362 0.5093 0.2493; 0.2365 0.5062 0.7516; 0.2696 0.7443 0.0005; 0.5157 0.0115 0.0002; 0.5176 0.0115 0.4983; 0.4870 0.7435 0.7496; 0.7371 0.0141 0.2455; 0.7346 0.5054 0.2547; 0.7361 0.5077 0.7533; 0.7644 0.7453 0.5020", "O": "0.1374 0.1474 0.1299; 0.1160 0.1448 0.3770; 0.1350 0.1436 0.6216; 0.1232 0.1585 0.8679; 0.0667 0.4134 0.1789; 0.1832 0.4077 0.4289; 0.0681 0.4106 0.6769; 0.1844 0.4167 0.9329; 0.1354 0.6482 0.1255; 0.1161 0.6423 0.3765; 0.1385 0.6432 0.6218; 0.1098 0.6491 0.8733; 0.0759 0.9027 0.2069; 0.1880 0.9136 0.4440; 0.0629 0.9129 0.6886; 0.1959 0.9034 0.9217; 0.3868 0.1079 0.1241; 0.3668 0.1102 0.3751; 0.3877 0.1102 0.6242; 0.3676 0.1075 0.8741; 0.3185 0.3429 0.1798; 0.4332 0.3435 0.4295; 0.3179 0.3417 0.6781; 0.4322 0.3427 0.9257; 0.3873 0.6068 0.1267; 0.3659 0.6095 0.3757; 0.3880 0.6077 0.6246; 0.3647 0.6088 0.8754; 0.3245 0.8434 0.1791; 0.4356 0.8436 0.4276; 0.3210 0.8417 0.6779; 0.4445 0.8408 0.9297; 0.6315 0.1471 0.1232; 0.6174 0.1457 0.3725; 0.6367 0.1472 0.6233; 0.6127 0.1425 0.8734; 0.5664 0.4078 0.1784; 0.6820 0.4084 0.4312; 0.5686 0.4110 0.6818; 0.6825 0.4142 0.9315; 0.6304 0.6410 0.1322; 0.6129 0.6444 0.3802; 0.6388 0.6430 0.6301; 0.6112 0.6421 0.8810; 0.5773 0.9032 0.1732; 0.6860 0.9105 0.4257; 0.5717 0.9107 0.6774; 0.7054 0.9112 0.9263; 0.8730 0.1215 0.1295; 0.8687 0.1055 0.3767; 0.8873 0.1090 0.6232; 0.8549 0.1263 0.8653; 0.8190 0.3498 0.1748; 0.9314 0.3430 0.4257; 0.8172 0.3448 0.6739; 0.9281 0.3571 0.9203; 0.8810 0.6116 0.1246; 0.8641 0.6093 0.3763; 0.8872 0.6016 0.6229; 0.8653 0.6469 0.8765; 0.8316 0.8508 0.1625; 0.9358 0.8383 0.4360; 0.8226 0.8446 0.6809"}}, "notes_on_the_results": {"doubts": ["The cell that is listed as tetragonal is so only on average. It has distorted with the cell's own period, and only 26% of the Hf and Zr that could have eight bonds keep them. An undistorted tetragonal phase would lie higher.", "In r²SCAN, the tetragonal phase relaxed to a structure nearer to the monoclinic phase. It ended 0.12 Å rms from the pure monoclinic phase, with 0 atoms over 0.7 Å from its sites, and 16% of the way to the tetragonal phase.", "In PBEsol, the tetragonal phase distorted past our own limits for counting it as that phase. It ended 0.32 Å rms from the pure tetragonal phase, with 1 atom over 0.7 Å from its sites, and 39% of the way to the monoclinic phase."]}, "run_times": ["one phase's search with PET-MAD, and its r²SCAN+rVV10 relaxations in our DFT code, 5 runs (95 atoms): 459 to 1,059 s each on 4 vCPUs (AMD EPYC).", "one phase's search with PET-MAD, and its r²SCAN+rVV10 relaxations in our DFT code, 5 runs (95 atoms): 551 to 1,806 s each on 8 vCPUs (AMD EPYC).", "tighter r²SCAN+rVV10 relaxations of the phases in our DFT code, 6 runs (95 atoms): 65 to 88 s each on 8 vCPUs (AMD EPYC 9755, Intel Xeon).", "one phase's r²SCAN+rVV10 relaxations in our DFT code as a clamped film, with starts and steps from PET-MAD, 5 runs (95 atoms): 142 to 388 s each on 8 vCPUs (AMD EPYC, AMD EPYC 9755, Intel Xeon).", "r²SCAN+rVV10 single points in our DFT code, with a search for lower electronic states and Bader charges (95 atoms): 1,833 s on 8 vCPUs (AMD EPYC 9755).", "the phases, bands and saddle relaxed again in r²SCAN, in our DFT code, with steps from PET-MAD (95 atoms): 3,795 s on 8 vCPUs (AMD EPYC 9755).", "tighter r²SCAN relaxations of the phases in our DFT code (95 atoms): 239 s on 8 vCPUs (AMD EPYC 9755).", "r²SCAN single points in our DFT code, with a search for lower electronic states (95 atoms): 917 s on 8 vCPUs (AMD EPYC 9755).", "the phases, bands and saddle relaxed again in PBEsol, in our DFT code, with steps from PET-MAD (95 atoms): 2,093 s on 8 vCPUs (AMD EPYC 9755).", "tighter PBEsol relaxations of the phases in our DFT code (95 atoms): 193 s on 8 vCPUs (AMD EPYC 9755).", "PBEsol single points in our DFT code, with a search for lower electronic states (95 atoms): 258 s on 8 vCPUs (AMD EPYC 9755).", "the phases, bands and saddle relaxed again in LDA, in our DFT code, with steps from PET-MAD (95 atoms): 3,098 s on 8 vCPUs (AMD EPYC 9755).", "tighter LDA relaxations of the phases in our DFT code (95 atoms): 191 s on 8 vCPUs (AMD EPYC 9755).", "LDA single points in our DFT code, with a search for lower electronic states (95 atoms): 221 s on 8 vCPUs (AMD EPYC 9755).", "HSE06 single points in our DFT code, with a search for lower electronic states, 2 runs (95 atoms): 74 to 75 s each on one H100."]}